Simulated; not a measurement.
{"material": "amorphous Al₅₆Zr₁₇La₁₆Ti₁₁ oxide", "nominal_atomic_percent": {"Al": 21.21, "La": 6.06, "O": 62.12, "Ti": 4.17, "Zr": 6.44}, "how_its_cells_were_made": "The learned potential PET-MAD-S 1.6 cooled 6 melts of about 102 atoms (starting temperature 3000 to 3500 K) at 66 to 78 K/ps, with its pressure corrected to DFT's, to 45% of their starting temperature, and then to 300 K in a few ps. VASP, in r²SCAN+rVV10 without spin, then relaxed each glass's atoms and volume at 0 K. Springs kept the hot anions from pairing. So fast a quench leaves more disorder than a real glass has, and the composition may really crystallise or unmix.", "cell": "Number 1 of 6. One cell's values scatter about the glass's.", "atoms_in_the_cell": {"Al": 22, "La": 6, "O": 64, "Ti": 4, "Zr": 7}, "structure": {"method": "A learned potential's quench, last relaxed in r²SCAN+rVV10 by our DFT code.", "cubic_cell_side_angstrom": 10.586, "positions_angstrom": {"Al": [[6.17, 3.0, 6.75], [5.15, 4.09, 9.55], [3.2, 6.43, 4.49], [3.74, 7.39, 1.51], [5.72, 8.54, 4.94], [1.48, 2.23, 3.26], [4.56, 10.22, 1.57], [6.59, 3.61, 4.01], [9.44, 10.41, 7.84], [6.21, 5.25, 1.64], [6.58, 8.22, 1.91], [8.46, 6.17, 0.27], [6.03, 6.04, 5.96], [3.46, 9.19, 9.72], [0.87, 7.96, 10.45], [4.33, 2.68, 1.87], [10.48, 5.38, 9.32], [1.73, 3.51, 8.61], [3.42, 4.32, 6.69], [9.95, 9.66, 5.02], [2.6, 6.22, 9.2], [9.72, 8.52, 1.99]], "La": [[0.59, 5.03, 5.87], [0.79, 0.58, 0.42], [2.41, 8.77, 6.86], [8.46, 2.82, 9.09], [7.34, 0.69, 2.76], [1.34, 5.1, 1.72]], "O": [[10.29, 8.57, 3.71], [5.45, 6.78, 2.0], [3.48, 9.0, 2.26], [8.82, 6.13, 9.02], [10.53, 4.01, 8.19], [9.32, 6.39, 6.06], [6.52, 5.17, 10.48], [6.47, 6.39, 7.66], [0.2, 2.59, 4.76], [8.17, 2.35, 1.0], [3.73, 3.48, 8.4], [9.17, 8.9, 8.93], [2.69, 3.15, 2.25], [1.93, 3.14, 6.82], [2.65, 1.87, 4.63], [8.2, 2.92, 3.61], [1.44, 0.56, 2.7], [6.68, 8.8, 8.51], [1.0, 10.28, 5.21], [2.36, 7.01, 0.37], [6.3, 9.89, 1.1], [3.53, 0.2, 0.22], [9.58, 4.61, 0.25], [10.26, 1.23, 6.88], [10.2, 5.39, 3.57], [9.44, 0.7, 9.45], [2.83, 4.84, 5.05], [3.63, 7.7, 8.58], [6.39, 3.45, 8.48], [7.3, 7.65, 0.24], [2.45, 5.54, 7.53], [4.25, 5.6, 9.77], [6.6, 0.74, 9.45], [5.59, 3.84, 2.52], [4.69, 7.07, 5.24], [7.86, 0.41, 7.22], [5.63, 9.92, 6.0], [1.9, 7.52, 4.99], [4.31, 10.14, 8.5], [8.16, 7.85, 2.69], [0.8, 6.9, 8.97], [5.17, 4.45, 6.31], [7.94, 5.32, 2.04], [7.16, 7.6, 5.51], [6.95, 5.21, 4.61], [2.99, 6.38, 2.76], [5.17, 1.56, 7.19], [4.61, 8.32, 0.18], [4.82, 1.11, 2.56], [9.68, 9.06, 6.61], [1.91, 1.89, 9.35], [0.14, 2.87, 2.11], [2.82, 0.64, 6.87], [6.03, 9.17, 3.36], [4.67, 2.79, 0.12], [1.6, 4.71, 9.95], [5.89, 2.29, 4.92], [8.84, 0.38, 4.57], [9.96, 7.15, 0.76], [1.66, 9.35, 9.53], [3.49, 9.69, 4.73], [0.84, 8.95, 1.44], [8.97, 10.03, 1.33], [8.0, 3.05, 6.41]], "Ti": [[9.04, 3.57, 1.92], [9.14, 1.98, 5.47], [6.19, 10.49, 7.75], [1.45, 1.49, 6.07]], "Zr": [[1.83, 9.29, 3.46], [8.56, 6.43, 4.09], [4.31, 0.84, 5.3], [8.39, 7.51, 7.52], [5.67, 7.06, 9.43], [7.83, 9.87, 10.17], [3.9, 1.48, 9.11]]}}, "density": {"method": "The volume that VASP's r²SCAN+rVV10 gave after the learned potential's quench.", "known_error": "It was 4% from the measured density (root mean square) in 45 oxide glasses and dense films.", "g_per_cm3": 4.59}, "thermal_conductivity": {"method": "Calculated by the harmonic theory of Allen and Feldman, in r²SCAN+rVV10 without spin, by our plane-wave PAW DFT code. That relaxed the cell's atoms again at its volume, to 0.003 eV/Å, and found its force constants by perturbation theory, at 500 eV and Γ. They were interpolated to 4×4×4 wavevectors, with the long-ranged forces of the Born charges. A mode's diffusivity sums its couplings to the others by the heat flux, and we gave that sum's delta function a Gaussian's standard deviation of 1.3 meV, which is four spacings of the lower half of the modes. The modes have Bose–Einstein statistics, and the structure is frozen at every temperature. Anharmonicity, the long free paths of sound waves, any electrons' heat and a film's interfaces are left out.", "known_error": "It usually reads low, and it failed its check on films. For about 55 bulk oxide glasses at room temperature, it gave a median 0.8 of the measured value, and 0.65 to 1.1 for eight in ten. About a quarter of those were measured as diffusivities, which we multiplied by our own heat capacities. For 19 oxide and nitride films the median was 0.8 too, but that range was 0.5 to 1.6, and it predicted the changes between one laboratory's films no better than assuming none. In–Zn and In–Ga–Zn oxides read 0.45 to 0.75, and no oxide of Hf or Zr could be checked. Other temperatures are nearly unchecked, and the cold values can be much lower still, as Si₃N₄'s was at 100 K.", "at_300_k_w_per_m_k": 1.11, "along_x_y_and_z_at_300_k_w_per_m_k": [1.15, 1.07, 1.1], "by_temperature_w_per_m_k": {"100 K": 0.438, "150 K": 0.677, "200 K": 0.865, "250 K": 1.01, "300 K": 1.11, "400 K": 1.24, "500 K": 1.31, "600 K": 1.36}}, "dielectric_response": {"method": "Perturbation theory in r²SCAN+rVV10 by our DFT code, on a shifted 2×2×2 mesh, with the ions' part from the harmonic modes at Γ. One soft mode can dominate that part in a cell.", "known_error": "These weren't themselves checked against measurements. In 356 oxide cells both constants were a median 2% above those of a method in VASP, whose static constant erred by about 25% against measured oxides. That one was 1.6 to 1.8 times too high for five of nine films with much La or Zr, and only 0.4 to 0.6 of the four highest measured constants, those of Nb₂O₅, SrTa₂O₆, LaLuO₃ and a bismuth borate.", "electronic_dielectric_constant": 3.81, "static_dielectric_constant": 19.7, "mean_born_charges_e": {"Al": 2.95, "La": 4.14, "O": -2.21, "Ti": 4.48, "Zr": 4.82}}, "run_times": ["r²SCAN+rVV10 relaxation, perturbation theory with a field and Allen–Feldman sums in our DFT code (103 atoms): 505 s on 16 vCPUs (AMD EPYC)."]}